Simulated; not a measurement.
{"formula": "Rh2VGe", "space_group": "I4/mmm", "property": "relaxed structure and formation energy", "method": {"name": "r²SCAN", "program": "dft", "known_error": "On magnetic metals in our tests, it missed measured formation enthalpies by 0.08 eV per atom and volumes by 2% on average. Its competing phases and elements may have used any of our builds. Put on one zero, their energies agreed within 0.13 meV per atom in nine of ten, but about one magnetic run in fifty ended in another state."}, "notes": ["A learned potential took the relaxation's first steps, and DFT finished it. No distortion of lower symmetry was looked for, except any that an order of spins or orbitals brings, so the crystal may be unstable against one.", "The hull is built from a list of measured and predicted phases of these elements, in the same method. Most of those were relaxed by a learned potential and then loosely by DFT, which in a few left the potential's cell as it was.", "In our tests the cohesive energies of 22 transition metals missed by 0.4 eV per atom on average, and a compound carries its elements' errors in proportion.", "The states at the Fermi level are averaged over about 0.1 eV.", "The formation energy is relative to fcc Rh, bcc V and diamond Ge.", "r²SCAN can give a metal moments that are too large, or that the real one lacks, and can choose the wrong order."], "caution": "Some of these results are doubtful; see the notes after them.", "structure": {"cell": {"a": 3.917, "c": 7.125}, "sites": [["Rh", "4d", 0, 0.5, 0.25], ["V", "2a", 0, 0, 0], ["Ge", "2b", 0, 0, 0.5]], "relaxed_in": "r²SCAN", "before_relaxation": {"source": "a calculated one from the Alexandria database", "space_group": "I4/mmm", "cell": {"a": 3.924, "c": 7.251}, "sites": [["Rh", "4d", 0, 0.5, 0.25], ["V", "2a", 0, 0, 0], ["Ge", "2b", 0, 0, 0.5]]}}, "values": {"formation_energy_eV_per_atom": -0.539, "energy_above_hull_meV_per_atom": 0, "cohesive_energy_eV_per_atom": 5.4, "band_gap_eV": 0.0, "states_at_fermi_level_per_eV_per_atom": 0.39, "unenhanced_sommerfeld_coefficient_mJ_per_K2_per_mol_of_atoms": 0.93, "density_g_per_cm3": 10.01, "volume_Å3_per_atom": 13.67, "magnetic_order": "ferromagnetic", "kind_of_order_is_decided_in_this_method": false, "net_moment_μB_per_formula_unit": 1.32, "dimensions_of_bonding": 3, "is_polar": false, "nearest_neighbours_Å": {"Rh–Ge": 2.65, "Rh–V": 2.65}, "neighbours": {"Rh": "4 V at 2.65 Å, 4 Ge at 2.65 Å and 4 Rh at 2.77 Å [cuboctahedron]", "V": "8 Rh at 2.65 Å and 4 Ge at 2.77 Å [cuboctahedron]", "Ge": "8 Rh at 2.65 Å and 4 V at 2.77 Å [cuboctahedron]"}, "shortest_distances_of_other_pairs_Å": {"V–V": 3.92, "Ge–Ge": 3.92}, "lowest_mixture_of_other_formulas": [{"formula": "V5Rh6Ge", "space_group": "Immm", "share_of_atoms": 0.6, "formation_energy_eV_per_atom": -0.492, "structure_is_from": "Alexandria"}, {"formula": "RhGe", "space_group": "Pnma", "share_of_atoms": 0.4, "formation_energy_eV_per_atom": -0.558, "structure_is_from": "the Materials Project"}], "energy_above_that_mixture_meV_per_atom": -21}, "notes_on_the_results": {"notes": ["Learned potentials relaxed some other structures of this formula and put them higher, and DFT didn't calculate them. The nearest is in space group Fm-3m, and is estimated to lie about 120 meV per atom higher.", "The relaxed crystal is itself among the listed phases, one built by analogy.", "The magnetic order is undecided, since an order that lay near or below parallel spins in rougher runs has no final run on this structure.", "A distortion to a lower symmetry shifts atoms by up to 0.10 Å, which is averaged out in the structure that is given."]}, "run_times": {"relaxation_and_ground_state": ["The learned potential PET-OMat, first guess at the structure, which DFT may not use (4 atoms): 7 s on 4 vCPUs (Intel Xeon).", "r²SCAN single point, 9 runs: from 5 s (4 atoms, 800 k-points, light settings) to 33 s (16 atoms, 200 k-points, spin-polarised, light settings) on 4 vCPUs (AMD EPYC), summing to 1.9 min.", "r²SCAN single point, 8 runs (spin-polarised): from 10 s (8 atoms, 500 k-points, light settings) to 2.0 min (16 atoms, 1,440 k-points) on 16 vCPUs (AMD EPYC), summing to 4.5 min.", "r²SCAN relaxation (4 atoms, 800 k-points, spin-polarised, 5 steps): 15 s on 4 vCPUs (AMD EPYC).", "r²SCAN relaxation, 8 runs (spin-polarised): from 14 s (4 atoms, 3,888 k-points, 6 steps) to 5.2 min (16 atoms, 1,440 k-points, 13 steps) on 16 vCPUs (AMD EPYC), summing to 9.3 min.", "r²SCAN single point with band energies (16 atoms, 1,440 k-points, bands at 181 k-points, spin-polarised): 2.3 min on 16 vCPUs (AMD EPYC).", "Together these used 4.5 vCPU-hours."]}}